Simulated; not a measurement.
{"formula": "TmNiC2", "space_group": "Amm2", "property": "plasma frequency and Fermi velocity", "method": {"name": "r²SCAN", "program": "Our DFT code and BoltzTraP2 26.3.1", "known_error": "In our tests on 28 metals, its plasma frequencies missed the measured ones by 13% in the median and were mostly too high, most of all in the magnets Fe and FeSn, at 1.7 and 2.6 times the measured."}, "notes": ["BoltzTraP2 interpolated the bands from 704 irreducible k-points. The sums over the Fermi surface are at 300 K, without spin–orbit coupling. The plasma frequency is Drude's, unscreened. All electrons are taken to have one mean free path λ, which isn't calculated. Correlations that make electrons heavier are left out.", "The remaining notes are on the crystal's structure and ground state.", "Tm is calculated as trivalent, with its 4f electrons held in the core, so their moment and levels are left out. Its PAW file is pslibrary's, regenerated with an added f projector that was set by agreement with VASP."], "structure": {"cell": {"a": 3.496, "b": 4.463, "c": 5.932}, "sites": [["Tm", "2a", 0, 0, 0], ["Ni", "2b", 0.5, 0, 0.3909], ["C", "4e", 0.5, 0.1535, 0.7005]], "relaxed_in": "r²SCAN", "starting_structure": "a calculated one from the Materials Project"}, "values": {"plasma_frequency_eV": 3.34, "rms_fermi_velocity_1e5_m_per_s": 4.62, "resistivity_times_mean_free_path_1e-16_ohm_m2": 21.0, "lowest_plasma_frequency_eV": 1.9, "highest_plasma_frequency_eV": 4.83, "resistivity_times_mean_free_path_along_best_axis_1e-16_ohm_m2": 9.96, "resistivity_times_mean_free_path_along_worst_axis_1e-16_ohm_m2": 65.3}, "ground_state": {"method": "r²SCAN", "program": "our DFT code", "energy_above_hull_meV_per_atom": 0, "magnetic_order_without_4f_moments": "none"}, "notes_on_the_results": {"notes": ["The plasma frequency is 4.83 eV along a, 2.58 along b and 1.90 along c, with a root mean square of 3.34.", "The resistivity times λ is 9.96 × 10⁻¹⁶ Ω m² along a, 37.1 along b and 65.3 along c, with a harmonic mean of 21.0."]}, "run_times": {"this_property": ["Our DFT code, r²SCAN single point with band energies, 3 runs (4 atoms, 972 k-points): from 13 s (bands at 320 k-points) to 14 s (bands at 704 k-points) on 4 vCPUs (AMD EPYC), summing to 41 s.", "BoltzTraP2, band interpolation and Boltzmann transport, 2 runs (4 atoms, 2 bands): 4 s (256 irreducible k-points) and 4 s (704 irreducible k-points) on 4 vCPUs (AMD EPYC).", "Together these used 3.3 vCPU-minutes."]}}